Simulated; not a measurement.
{"formula": "Cu2ZnSiTe4", "space_group": "I-42m", "property": "surface energy and band edges", "of": {"face": "(1 0 1)", "termination": "half a plane of Zn, with Te at 0.68 Å beneath it as cut"}, "method": {"name": "r²SCAN+rVV10 on a slab, with HSE06 for the band edges that are marked so", "program": "dft", "known_error": "In our tests on ten faces, ionisation energies were on average 0.4 eV off in HSE06 and 0.8 in r²SCAN, and up to 1.1 and 1.7 too low (MgO), and seven faces' affinities 0.3 and 0.4 eV off on average, and up to 0.9 and 1.2; the surface energy is untested."}, "notes": ["The cut leaves half of one plane on each side, and a face that ends in a whole plane can have very different values.", "The cut breaks 5.1 Cu–Te (2.54 Å) and 5.1 Zn–Te (2.66 Å) bonds per nm², for the two new faces together.", "The slab is bare and stoichiometric. A learned potential (PET-OMat) chose its cut and starting positions, from which r²SCAN+rVV10 relaxed it, with its middle held. A reconstruction may have been missed.", "The remaining notes are on the crystal's structure and ground state.", "r²SCAN+rVV10 puts Cu's and Ag's filled d levels too high, so such a compound's gap is typically 0.6 to 1.1 eV too narrow, and can close.", "With spin–orbit coupling a gap in r²SCAN+rVV10 is usually too narrow, so it needn't be nearer the real one than the gap without."], "caution": "Some of these results are doubtful; see the notes after them.", "structure": {"cell": {"a": 5.948, "c": 11.838}, "sites": [["Cu", "4d", 0, 0.5, 0.25], ["Zn", "2a", 0, 0, 0], ["Si", "2b", 0, 0, 0.5], ["Te", "8i", 0.2423, 0.2423, 0.3703]], "relaxed_in": "r²SCAN+rVV10", "starting_structure": "a calculated one from the Materials Project", "slab": {"atoms": 64, "thickness_A": 21.3, "surface_cell": {"a": 5.95, "b": 13.25, "gamma": 90.0}}}, "values": {"surface_energy_J_per_m2": 0.59, "ionisation_energy_eV": 4.8, "electron_affinity_eV": 4.3, "ionisation_energy_hse06_eV": 5.2, "electron_affinity_hse06_eV": 4.17, "gap_at_face_eV": 0.5, "tensile_surface_stress_averaged_over_directions_N_per_m": -0.2, "outer_atoms_move_out_from_slab_middle_A": {"Zn": -1.95}}, "ground_state": {"method": "r²SCAN+rVV10", "program": "dft", "energy_above_hull_meV_per_atom": 9, "magnetic_order": "none"}, "notes_on_the_results": {"notes": ["Relaxing forms new Cu–Zn bonds of 2.52 Å.", "It moves Zn atoms by up to 2.0 Å, so the values are of a face that has rearranged, and may no longer end as it was cut.", "The values leave out spin–orbit coupling, which takes the crystal's gap from 0.50 to 0.33 eV, and can move both band edges.", "Another cut of this face gives 0.55 J/m², as the mean of its two sides."]}, "run_times": {"this_property": ["The learned potential PET-OMat, first guess at the structure, which DFT may not use (8 atoms): 8 s on 4 vCPUs (Intel Xeon).", "The learned potential PET-OMat, screening and relaxations of candidate slabs, 3 runs (at most 128 atoms): from 32 s (1 face) to 3.7 min (13 faces) on 16 vCPUs, summing to 5.0 min.", "r²SCAN+rVV10 relaxation in a fixed cell, 11 runs (cell with vacuum): from 1.8 min (24 atoms, 16 k-points, 4 steps) to 20 min (64 atoms, 8 k-points, 5 steps) on 16 vCPUs, summing to 90 min.", "r²SCAN+rVV10 single point, 18 runs: from 38 s (24 atoms, 25 k-points, cell with vacuum) to 9.7 min (64 atoms, 12 k-points, cell with vacuum) on 16 vCPUs, summing to 62 min.", "r²SCAN+rVV10 single point, 6 runs: from 25 s (8 atoms, 150 k-points) to 3.4 min (24 atoms, 9 k-points, cell with vacuum) on 4 vCPUs, summing to 10 min.", "r²SCAN+rVV10 single point (64 atoms, 40 k-points, cell with vacuum): 5.9 min on 32 vCPUs (AMD EPYC).", "r²SCAN+rVV10 single point with band energies, 4 runs (cell with vacuum): from 1.8 min (32 atoms, 25 k-points, bands at 28 k-points) to 12 min (40 atoms, 16 k-points, bands at 20 k-points) on 16 vCPUs, summing to 33 min.", "r²SCAN+rVV10 single point with band energies, 2 runs (8 atoms, bands at 1 k-point): 29 s (75 k-points) and 33 s (5×5×5 k-mesh) on 4 vCPUs (Intel Xeon).", "HSE06 single point with band energies (8 atoms, 75 k-points, bands at 2 k-points): 70 s on 16 vCPUs (Intel Xeon).", "HSE06 single point, 3 runs (24 atoms, 9 k-points, cell with vacuum): 5.8 to 11 min each on 16 vCPUs (AMD EPYC), summing to 24 min.", "HSE06 single point, 2 runs (48 atoms, 6 k-points, cell with vacuum): 30 to 53 min each on 32 vCPUs.", "Together these used 106 vCPU-hours.", "These runs were for 5 cuts of its faces together."]}}